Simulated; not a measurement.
{"formula": "Ni2FeGe", "space_group": "P4/mmm", "property": "magnetocrystalline anisotropy and orbital moments", "method": {"name": "r²SCAN with spin–orbit coupling, in the projected form, by second variation, summed by tetrahedra", "program": "dft", "known_error": "On 20 ferromagnetic metals in our tests, given their measured structures and orders, it had the measured easy direction for 16 and the anisotropy constant within a factor of two for 10, but another order can reverse its sign. r²SCAN has no unique form for spins that can tilt. On 60 random magnets with small cells, in the DFT code but with smearing, older PAW data and coarser k-meshes, the spin–orbit part in its multicollinear form, which we trust less, differed from the projected form's by a median of 21%, and had the other sign for 6. In the projected form, second variation came within 10% of self-consistent runs for 56 of the 58 of those that had both."}, "notes": ["The anisotropy is for 0 K, and includes the dipolar energy. We haven't tested the orbital moments against measurements.", "The remaining notes are on the crystal's structure and ground state.", "r²SCAN puts the magnetic metals Cr, Fe and Co too low in energy beside many of their compounds, so one that has been made can seem unstable, most of all where that element is among its competing phases.", "r²SCAN can give a metal moments that are too large, or that the real one lacks, and can choose the wrong order."], "structure": {"cell": {"a": 3.584, "c": 3.596}, "sites": [["Ni", "2e", 0, 0.5, 0.5], ["Fe", "1a", 0, 0, 0], ["Ge", "1c", 0.5, 0.5, 0]], "relaxed_in": "r²SCAN", "starting_structure": "a calculated one from the Alexandria database"}, "values": {"anisotropy_constant_MJ_per_m3": 1.55, "anisotropy_energy_meV_per_magnetic_atom": 0.45, "easy_axis": "c", "direction_is_clear_of_the_k_point_error": true, "orbital_moments_μB": {"spins along c": {"Fe": 0.059}, "spins along a": {"Fe": 0.032}}}, "ground_state": {"method": "r²SCAN", "program": "dft", "energy_above_hull_meV_per_atom": 62, "magnetic_order": "antiferromagnetic"}, "notes_on_the_results": {"notes": ["In the calculated order, spins are opposed in 1/3 of the Fe–Fe pairs at 3.59 Å and in 2/3 at 5.07 Å. The real crystal's pattern can be another.", "Spin–orbit coupling is added to the collinear state by second variation. In r²SCAN the spin moments within atomic spheres are Fe ±2.84, Ge ±0.04 μB.", "The easy axis is c. Spins at right angles to it, along a, cost 0.45 meV per magnetic atom more, so K = 1.55 MJ/m³, to within about 0.05 from the k-points and how they are summed.", "In meV per magnetic atom, the energy along a less that along c is made of +0.48 from spin–orbit coupling in second variation with smearing, +0.03 from removing the smearing and −0.06 from the dipolar fields between the atoms (without a sample's shape). Half the change in each element's spin–orbit energy is Ni +0.00, Fe +0.45, Ge +0.02. That splits what two elements cause together equally between them, and would add up to the first part if second order were exact.", "Orbital moments are means over a site's atoms, projected on orthogonalised (Löwdin) atomic orbitals, in second variation, and positive where parallel to the atom's spin.", "The dipolar part is summed over the spin density of the run without spin–orbit coupling. It leaves out each atom's field on itself, taking an atom to be all the points that lie nearest to it.", "In its projected form, r²SCAN sees the spin density only along the direction that is being tested, so a tilt of the spins away from that direction has no exchange field.", "The finest k-mesh has 3,456 points. The directions' energies are summed on it by tetrahedra, which have no smearing but converge more slowly with the k-mesh. The density, the spin and orbital moments and the elements' shares have a Gaussian smearing of 0.1 eV. The PAW data and the cutoff, of 561 eV, are the defaults of the DFT code."]}, "run_times": {"this_property": ["r²SCAN single point (8 atoms, 432 k-points, spin-polarised): 11 s on 4 vCPUs (Intel Xeon).", "NumPy and SciPy, dipolar sum over the spin density: 2 s on 4 vCPUs (Intel Xeon).", "r²SCAN single point with force-theorem magnetic anisotropy, continued from the converged state (8 atoms, 432 k-points, 3,456-point k-mesh for the non-self-consistent bands, spin-polarised): 2.0 min on 4 vCPUs (Intel Xeon).", "Together these used 8.8 vCPU-minutes."]}}